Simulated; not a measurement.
{"formula": "Ti2MnSi2", "space_group": "Immm", "property": "altermagnetism and spin splitting", "method": {"name": "r²SCAN", "program": "dft", "known_error": "Its classing of a given order agreed with a second analysis for all 137 antiferromagnets in our tests, so it is as sure as the calculated order and structure."}, "notes": ["The remaining notes are on the crystal's structure and ground state.", "r²SCAN can give a metal moments that are too large, or that the real one lacks, and can choose the wrong order."], "structure": {"cell": {"a": 3.722, "b": 5.213, "c": 7.467}, "sites": [["Ti", "4i", 0, 0, 0.2968], ["Mn", "2b", 0, 0.5, 0.5], ["Si", "4g", 0, 0.277, 0]], "relaxed_in": "r²SCAN", "starting_structure": "a calculated one from the Alexandria database"}, "values": {"is_altermagnet": false, "largest_spin_moment_within_a_sphere_μB": 2.88}, "ground_state": {"method": "r²SCAN", "program": "dft", "energy_above_hull_meV_per_atom": 53, "magnetic_order": "antiferromagnetic"}, "notes_on_the_results": {"notes": ["In the calculated order, spins are parallel out to 3.72 Å, and opposed in all of the Mn–Mn pairs at 4.92 Å and in none at 5.21 Å. The real crystal's pattern can be another.", "It isn't an altermagnet, since a translation takes one spin's atoms to the other's, which makes the two spins' bands the same at every k-point. None of the orders that were searched is one."]}}